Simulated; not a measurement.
{"formula": "ScRe2", "space_group": "P6_3/mmc", "property": "relaxed structure and formation energy", "method": {"name": "r²SCAN", "program": "dft", "known_error": "On alloys and other crystals with few anions or none in our tests, it missed measured formation enthalpies by 0.05 eV per atom and volumes by 1.5% on average. Its competing phases and elements may have used one too. Put on one zero, their energies agreed within 0.13 meV per atom in nine of ten, but about one magnetic run in fifty ended in another state."}, "notes": ["A learned potential took the relaxation's first steps, and DFT finished it. No distortion of lower symmetry was looked for, except any that an order of spins or orbitals brings, so the crystal may be unstable against one.", "The values with spin–orbit coupling rest on a further run, with no atom moved. All the others leave it out.", "The hull is built from a list of measured and predicted phases of these elements, in the same method. Most of those were relaxed by a learned potential and then loosely by DFT, which in a few left the potential's cell as it was.", "In our tests the cohesive energies of 22 transition metals missed by 0.4 eV per atom on average, and a compound carries its elements' errors in proportion.", "The states at the Fermi level are averaged over about 0.1 eV.", "A label such as Re1 counts that element's sites, in the structure's order.", "The formation energy is relative to hcp Sc (ferromagnetic in r²SCAN, unlike the real metal; the moments lower it by about 40 meV per atom) and hcp Re.", "Our list of phases has no other structure of this formula, so none was compared."], "values": {"formation_energy_eV_per_atom": -0.381, "energy_above_hull_meV_per_atom": 0, "cohesive_energy_eV_per_atom": 6.75, "band_gap_eV": 0.0, "states_at_fermi_level_per_eV_per_atom": 0.66, "unenhanced_sommerfeld_coefficient_mJ_per_K2_per_mol_of_atoms": 1.55, "density_g_per_cm3": 13.48, "volume_Å3_per_atom": 17.13, "magnetic_order": "none", "formation_energy_with_spin_orbit_eV_per_atom": -0.382, "band_gap_with_spin_orbit_eV": 0.0, "states_at_fermi_level_with_spin_orbit_per_eV_per_atom": 0.64, "dimensions_of_bonding": 3, "is_polar": false, "nearest_neighbours_Å": {"Re–Re": 2.55, "Sc–Re": 3.05}, "neighbours": {"Sc": "12 Re (3 at 3.05 and 9 at 3.09 Å) and 4 Sc (1 at 3.21 and 3 at 3.22 Å)", "Re1": "6 Re at 2.65 Å and 6 Sc at 3.09 Å [icosahedron]", "Re2": "6 Re (2 at 2.55, 2 at 2.65 and 2 at 2.71 Å) and 6 Sc (2 at 3.05 and 4 at 3.09 Å) [icosahedron]"}, "lowest_mixture_of_other_formulas": [{"formula": "Sc5Re24", "space_group": "I-43m", "share_of_atoms": 0.806, "formation_energy_eV_per_atom": -0.255, "structure_is_from": "the Materials Project"}, {"formula": "Sc", "share_of_atoms": 0.194}], "energy_above_that_mixture_meV_per_atom": -175}, "measured": ["Measured at an unlisted temperature: a = 5.271 Å and c = 8.592 Å (Dopovidi Akademii Nauk Ukrains'koi RSR, page 492, 1963; COD 1522214). The relaxed volume is 0.6% smaller. In the measured cell, the relaxed fractional coordinates put every atom within 0.05 Å of its measured place.", "Measured: band gap 0 eV (MgZn2 type, a metal, no gap).", "Measured: volume 17.23 Å³/atom (diffraction)."], "structure": {"cell": {"a": 5.267, "c": 8.557}, "sites": [["Sc", "4f", "1/3", "2/3", 0.0622], ["Re", "2a", 0, 0, 0], ["Re", "6h", 0.8283, 0.6566, 0.25]], "relaxed_in": "r²SCAN", "before_relaxation": {"source": "a measured one from the Crystallography Open Database", "space_group": "P6_3/mmc", "cell": {"a": 5.271, "c": 8.592}, "sites": [["Sc", "4f", "1/3", "2/3", 0.063], ["Re", "2a", 0, 0, 0], ["Re", "6h", 0.833, 0.666, 0.25]]}}, "notes_on_the_results": {"notes": ["The relaxed crystal is itself among the listed phases, one from the Materials Project, and the Materials Project or the COD lists a sample in its space group.", "No lower state came from starting with parallel spins."]}, "run_times": {"relaxation_and_ground_state": ["r²SCAN single point, 5 runs (12 atoms): from 10 s (196 k-points, light settings) to 34 s (600 k-points) on 4 vCPUs (AMD EPYC), summing to 91 s.", "r²SCAN relaxation, 2 runs (12 atoms): 9 s (245 k-points, 7 steps) and 18 s (600 k-points, 4 steps) on 16 vCPUs (AMD EPYC).", "r²SCAN single point with band energies (12 atoms, 320 k-points, bands at 125 k-points): 14 s on 16 vCPUs (AMD EPYC).", "r²SCAN single point with density of states (12 atoms, 144 k-points, 1,152-point k-mesh for the density of states): 21 s on 4 vCPUs (AMD EPYC).", "r²SCAN+SOC single point with density of states (12 atoms, 144 k-points, 1,152-point k-mesh for the density of states): 27 s on 16 vCPUs (AMD EPYC).", "Together these used 26 vCPU-minutes."]}}